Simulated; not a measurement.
{"formula": "ScNi4B4", "space_group": "P4_2/nmc", "property": "relaxed structure and formation energy", "method": {"name": "r²SCAN", "program": "dft", "known_error": "On alloys and other crystals with few anions or none in our tests, it missed measured formation enthalpies by 0.05 eV per atom and volumes by 1.5% on average. Its competing phases and elements may have used any of our builds. Put on one zero, their energies agreed within 0.13 meV per atom in nine of ten, but about one magnetic run in fifty ended in another state."}, "notes": ["A learned potential took the relaxation's first steps, and DFT finished it. No distortion of lower symmetry was looked for, except any that an order of spins or orbitals brings, so the crystal may be unstable against one.", "The hull is built from a list of measured and predicted phases of these elements, in the same method. Most of those were relaxed by a learned potential and then loosely by DFT, which in a few left the potential's cell as it was.", "In our tests the cohesive energies of 22 transition metals missed by 0.4 eV per atom on average, and a compound carries its elements' errors in proportion.", "The states at the Fermi level are averaged over about 0.1 eV.", "The formation energy is relative to hcp Sc (ferromagnetic in r²SCAN, unlike the real metal; the moments lower that metal by about 40 meV per Sc atom), ferromagnetic fcc Ni and α-rhombohedral B.", "Our list of phases has no other structure of this formula, so none was compared."], "structure": {"origin_choice": 2, "cell": {"a": 4.958, "c": 6.844}, "sites": [["Sc", "2a", 0.75, 0.25, 0.75], ["Ni", "8g", 0.25, 0.0014, 0.6147], ["B", "8g", 0.25, 0.0761, 0.9102]], "relaxed_in": "r²SCAN", "before_relaxation": {"source": "a calculated one from the Alexandria database", "space_group": "P4_2/nmc", "origin_choice": 2, "cell": {"a": 4.987, "c": 6.913}, "sites": [["Sc", "2a", 0.75, 0.25, 0.75], ["Ni", "8g", 0.25, 0.0009, 0.6137], ["B", "8g", 0.25, 0.0776, 0.9085]]}}, "values": {"formation_energy_eV_per_atom": -0.445, "energy_above_hull_meV_per_atom": 48, "cohesive_energy_eV_per_atom": 5.71, "band_gap_eV": 0.0, "states_at_fermi_level_per_eV_per_atom": 0.59, "unenhanced_sommerfeld_coefficient_mJ_per_K2_per_mol_of_atoms": 1.39, "density_g_per_cm3": 6.38, "volume_Å3_per_atom": 9.35, "magnetic_order": "none", "dimensions_of_bonding": 3, "is_polar": false, "nearest_neighbours_Å": {"B–B": 1.72, "Ni–B": 2.05, "Sc–Ni": 2.79}, "neighbours": {"Sc": "12 Ni (4 at 2.79 and 8 at 2.92 Å) and 12 B (4 at 2.83 and 8 at 2.84 Å)", "Ni": "5 B (4 at 2.05 and 1 at 2.06 Å), 4 Ni (1 at 2.47, 1 at 2.49 and 2 at 2.56 Å) and 3 Sc (1 at 2.79 and 2 at 2.92 Å)", "B": "1 B at 1.72 Å, 5 Ni (4 at 2.05 and 1 at 2.06 Å) and 3 Sc (1 at 2.83 and 2 at 2.84 Å)"}, "lowest_mixture_of_other_formulas": [{"formula": "Ni2B", "space_group": "I4/mcm", "share_of_atoms": 0.667, "formation_energy_eV_per_atom": -0.288, "structure_is_from": "the Materials Project"}, {"formula": "ScB2", "space_group": "P6/mmm", "share_of_atoms": 0.333, "formation_energy_eV_per_atom": -0.903, "structure_is_from": "the Materials Project"}], "energy_above_that_mixture_meV_per_atom": 48}, "notes_on_the_results": {"notes": ["The relaxed crystal is itself among the listed phases, one from Alexandria.", "No lower state came from starting with parallel or opposed spins."]}, "run_times": {"relaxation_and_ground_state": ["The learned potential PET-OMat, first guess at the structure, which DFT may not use (18 atoms): 8 s on 4 vCPUs (AMD EPYC).", "r²SCAN single point, 8 runs (18 atoms): from 10 s (245 k-points, light settings) to 26 s (245 k-points, spin-polarised, light settings) on 4 vCPUs (AMD EPYC), summing to 2.5 min.", "r²SCAN single point, 3 runs (18 atoms, 245 k-points, spin-polarised, light settings): 10 to 15 s each on 16 vCPUs (AMD EPYC), summing to 38 s.", "r²SCAN relaxation (18 atoms, 216 k-points, 6 steps): 9 s on 16 vCPUs (AMD EPYC).", "r²SCAN single point with band energies (18 atoms, 256 k-points, bands at 144 k-points): 13 s on 16 vCPUs (AMD EPYC).", "Together these used 26 vCPU-minutes."]}}